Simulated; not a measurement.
{"material": "amorphous SiO₂/largely crystalline HfO₂ with an oxide layer of 50% Lu and 50% Mg", "family": "dipole layers between amorphous silica and largely crystalline hafnia", "design": {"dopant": "Mg", "codopant": "Lu", "share": 50}, "added_cations_1e14_per_cm2": {"Lu": 3.63, "Mg": 3.63}, "method": "Learned potentials made this structure. NEP89 quenched the two films, and PET-MAD relaxed them, and then, with every mass set to 25 u, melted the middle of the stack at 5000 K, held it at 3200 K for 4.5 ps, cooled it to 1400 K in 9 ps and then to 100 K, and relaxed it. r²SCAN at 500 eV (PAW, Γ point, dipole correction) then relaxed it for up to 12 steps, towards 0.12 eV/Å. Atoms tagged 0 stayed where the potentials put them, and those tagged 2 moved as one body. The undoped stacks' and crystalline oxides' values were calculated beforehand in the DFT code, with the same PAW files. A threshold shift is the vacuum step of a blank, which is the same stack with a layer of HfO₂, less this stack's.", "check_against_measurements": "This method missed its check: for six elements, differences between mean shifts were 0.32 V off, where 0.25 was allowed and predicting no change gives 0.44. That supports a large change's direction, and not its size. The other quantities are unchecked. No measured shift was compared for Lu.", "limits": "There is no silicon channel, gate metal or fixed charge, and the layer was put at the interface by hand. The potentials have no explicit long-range electrostatics. PET-MAD's energies favour large dipoles more than r²SCAN's do, so it probably exaggerates differences between layers. The slab's free faces can set its gap. The melt's height is fixed by an assumed volume for each oxide, which the added thickness mostly repeats.", "note": "This is one small glass. Its step scatters from glass to glass by 0.6 to 1.2 V, depending on the layer, so only the mean of many is a prediction. A state's shares are as the DFT code divides it among the atoms, and another division would give other shares.", "zero_of_the_shifts": "The blank only adds HfO₂ to HfO₂, which should shift nothing, yet its vacuum step lies 0.26 ± 0.05 V from that of the stack with no layer, for an unknown cause. So the zero of these shifts is unsure by about that much, and those from the blank were mostly more negative than the measured ones.", "threshold_shift_of_all_cells_V": {"mean": -0.289, "standard_error": 0.077, "cells": 128, "mean_from_the_stack_with_no_layer": -0.025}, "r2SCAN": {"vacuum_step_hafnia_less_silica_eV": -2.246, "slab_gap_eV": 3.149, "highest_filled_state_shares": {"Si": 0.04, "O": 0.9, "Hf": 0.0, "Lu": 0.05, "Mg": 0.0}, "lowest_empty_state_shares": {"Si": 0.0, "O": 0.39, "Hf": 0.61, "Lu": 0.0, "Mg": 0.0}, "threshold_shift_V": 0.827, "largest_force_left_eV_per_angstrom": 0.093, "dopants": {"Lu": {"effective_coordination_number": 4.84, "oxygen_bond_angstrom": 2.185, "share_of_its_oxygens_on_Si": 0.67, "share_of_its_oxygens_on_Hf": 0.39}, "Mg": {"effective_coordination_number": 4.51, "oxygen_bond_angstrom": 2.054, "share_of_its_oxygens_on_Si": 0.53, "share_of_its_oxygens_on_Hf": 0.53}}, "Si_O_Si_bridges": 38, "oxygens_on_one_Si": 20, "O_O_bonds": 0}, "structure_from_the_learned_potentials": {"cell_angstrom": [10.5, 10.5, 29.0], "elements": "Si O O Si Si Si Si O O Si Si O Si O O O O O O Si O O Si O O O O Si O Si O Si O O O O O O Si O O O Si O Si O Si Si O Si O Si Si O O Si O O O O O O O Si O Si O O O O O O O O O Hf Hf Hf O O O Hf O Hf O Hf O Hf Hf Hf O O O Hf O O Hf Hf O O Hf Hf O O O Hf O O Hf O O Hf O O O O O Hf Hf O O Hf O O Hf O O Hf Hf O O O O O O O O O O O Hf O O O O Lu Mg Mg O O Lu O O Mg Lu O Lu Mg O O O O", "tags": "000110000011010101110110011001011111011101001111100011011110010010101010121212222212222122112112112121211122111211212122112212222111211211211122111111111111111111", "positions_angstrom": [[0.76, 0.581, 6.153], [4.452, 4.374, 8.319], [8.65, 3.185, 7.042], [3.31, 4.221, 12.38], [8.816, 3.998, 10.627], [4.683, 7.5, 6.852], [5.706, 1.906, 6.245], [0.191, 9.733, 6.86], [2.17, 0.05, 5.5], [8.631, 1.666, 6.453], [6.635, 7.339, 10.99], [6.905, 6.521, 12.36], [9.533, 9.768, 8.002], [1.197, 2.504, 14.486], [4.379, 6.017, 6.239], [7.282, 4.377, 10.746], [1.183, 1.844, 7.078], [0.088, 9.463, 14.99], [7.371, 6.928, 9.589], [8.311, 1.795, 12.341], [5.341, 3.475, 5.981], [5.193, 9.817, 9.558], [3.905, 9.846, 14.46], [3.704, 10.429, 7.755], [3.813, 7.754, 8.208], [8.994, 2.414, 10.984], [1.844, 4.874, 12.542], [9.352, 4.511, 7.646], [2.787, 3.875, 6.342], [3.829, 3.954, 16.697], [4.206, 8.718, 5.862], [2.758, 2.197, 14.404], [10.129, 9.824, 9.521], [9.663, 4.807, 11.817], [5.408, 10.008, 14.921], [9.453, 8.363, 11.882], [7.197, 1.58, 5.702], [3.339, 8.466, 15.248], [3.601, 3.42, 9.396], [4.473, 5.081, 13.165], [8.646, 0.603, 7.695], [3.733, 4.168, 10.817], [1.56, 3.396, 7.289], [2.054, 3.38, 8.835], [4.282, 8.415, 9.646], [8.612, 0.212, 12.275], [2.474, 8.927, 12.024], [10.188, 9.871, 16.502], [2.974, 8.729, 10.504], [7.62, 7.162, 8.001], [9.89, 1.242, 5.46], [4.726, 0.668, 8.785], [8.156, 9.21, 12.497], [9.259, 2.203, 13.597], [8.622, 8.436, 7.998], [0.069, 8.926, 10.782], [5.075, 7.334, 10.544], [4.024, 1.846, 9.679], [3.33, 2.698, 12.961], [9.582, 4.357, 9.242], [0.354, 4.46, 7.01], [0.646, 7.453, 10.418], [4.675, 0.869, 5.526], [4.265, 4.461, 6.694], [1.11, 9.802, 11.734], [3.661, 10.243, 6.13], [2.897, 0.595, 14.684], [8.454, 5.859, 7.417], [2.394, 4.014, 17.493], [5.608, 1.663, 7.862], [6.824, 2.259, 12.616], [6.298, 7.531, 7.114], [7.496, 3.574, 17.538], [6.497, 1.59, 23.538], [9.743, 0.942, 16.353], [5.059, 1.588, 22.012], [3.014, 8.24, 17.372], [10.314, 5.084, 22.008], [6.171, 10.337, 21.725], [8.942, 5.082, 23.476], [3.645, 6.844, 21.533], [10.309, 1.588, 22.009], [7.816, 1.846, 19.436], [5.056, 8.59, 22.018], [3.643, 10.342, 21.53], [7.644, 10.337, 23.11], [8.903, 3.328, 21.525], [9.077, 7.35, 18.6], [7.647, 6.836, 23.11], [7.647, 3.333, 23.108], [0.322, 6.372, 19.109], [1.033, 9.544, 17.353], [3.686, 8.594, 23.49], [0.521, 6.292, 12.056], [4.995, 1.723, 19.844], [8.897, 6.838, 21.526], [1.295, 10.288, 19.23], [5.011, 10.312, 18.9], [1.245, 8.589, 23.537], [6.639, 6.967, 15.416], [2.394, 6.838, 23.115], [6.383, 3.257, 19.156], [6.18, 3.336, 21.717], [6.733, 10.497, 17.97], [6.985, 8.871, 11.439], [9.267, 2.522, 17.784], [0.93, 3.336, 21.717], [6.502, 5.084, 23.538], [8.336, 10.278, 19.393], [7.358, 6.24, 18.218], [7.909, 4.785, 14.377], [2.396, 3.336, 23.111], [10.333, 3.775, 18.757], [10.09, 8.908, 19.834], [0.923, 6.838, 21.724], [10.034, 0.823, 18.936], [0.921, 10.339, 21.724], [5.748, 7.008, 19.046], [2.392, 10.339, 23.114], [8.938, 8.588, 23.481], [2.208, 4.714, 20.069], [2.216, 6.624, 19.911], [3.687, 1.589, 23.486], [3.652, 3.335, 21.529], [3.095, 3.124, 19.426], [6.172, 6.839, 21.727], [1.25, 5.086, 23.537], [10.308, 8.589, 22.01], [5.063, 5.086, 22.014], [7.951, 8.782, 14.026], [2.006, 1.586, 19.686], [4.676, 3.255, 17.94], [8.893, 10.339, 21.523], [5.501, 5.018, 19.892], [2.236, 8.545, 19.41], [6.498, 8.587, 23.54], [9.995, 3.817, 16.254], [4.99, 8.665, 20.003], [1.245, 1.592, 23.539], [3.332, 10.3, 17.949], [0.538, 5.146, 17.396], [10.236, 6.416, 13.915], [3.691, 5.087, 23.482], [8.937, 1.583, 23.483], [3.695, 6.64, 18.56], [9.969, 4.088, 14.133], [1.045, 7.7, 14.805], [7.71, 5.306, 16.406], [5.165, 8.345, 17.459], [3.717, 9.53, 12.865], [6.846, 9.041, 16.049], [3.716, 2.911, 15.492], [9.467, 6.35, 16.87], [10.475, 0.953, 14.413], [4.722, 6.631, 14.677], [4.471, 5.318, 16.201], [6.536, 4.323, 12.694], [8.12, 6.763, 13.982], [7.498, 8.396, 19.487], [8.941, 9.089, 17.296], [1.721, 6.82, 16.563], [1.961, 7.64, 12.906]]}, "structure_after_r2SCAN": {"cell_angstrom": [10.5, 10.5, 29.0], "elements": "Si O O Si Si Si Si O O Si Si O Si O O O O O O Si O O Si O O O O Si O Si O Si O O O O O O Si O O O Si O Si O Si Si O Si O Si Si O O Si O O O O O O O Si O Si O O O O O O O O O Hf Hf Hf O O O Hf O Hf O Hf O Hf Hf Hf O O O Hf O O Hf Hf O O Hf Hf O O O Hf O O Hf O O Hf O O O O O Hf Hf O O Hf O O Hf O O Hf Hf O O O O O O O O O O O Hf O O O O Lu Mg Mg O O Lu O O Mg Lu O Lu Mg O O O O", "tags": "000110000011010101110110011001011111011101001111100011011110010010101010121212222212222122112112112121211122111211212122112212222111211211211122111111111111111111", "positions_angstrom": [[0.76, 0.581, 6.153], [4.452, 4.374, 8.319], [8.65, 3.185, 7.042], [3.265, 4.231, 12.311], [8.786, 4.001, 10.596], [4.683, 7.5, 6.852], [5.706, 1.906, 6.245], [0.191, 9.733, 6.86], [2.17, 0.05, 5.5], [8.631, 1.666, 6.453], [6.551, 7.353, 10.972], [6.752, 6.549, 12.372], [9.533, 9.768, 8.002], [1.134, 2.527, 14.349], [4.379, 6.017, 6.239], [7.265, 4.422, 10.733], [1.183, 1.844, 7.078], [0.036, 9.514, 14.84], [7.306, 6.943, 9.584], [8.241, 1.784, 12.237], [5.341, 3.475, 5.981], [5.207, 9.814, 9.54], [3.858, 9.909, 14.343], [3.704, 10.429, 7.755], [3.813, 7.754, 8.208], [8.917, 2.404, 10.884], [1.802, 4.883, 12.49], [9.352, 4.511, 7.646], [2.787, 3.875, 6.342], [3.731, 4.114, 16.508], [4.206, 8.718, 5.862], [2.698, 2.239, 14.29], [10.118, 9.859, 9.512], [9.648, 4.792, 11.778], [5.372, 10.048, 14.761], [9.4, 8.337, 11.805], [7.197, 1.58, 5.702], [3.28, 8.541, 15.122], [3.601, 3.416, 9.375], [4.422, 5.071, 13.105], [8.646, 0.603, 7.695], [3.723, 4.208, 10.769], [1.56, 3.396, 7.289], [2.054, 3.38, 8.835], [4.246, 8.452, 9.622], [8.607, 0.211, 12.182], [2.428, 8.954, 11.944], [10.113, 9.968, 16.334], [2.913, 8.83, 10.415], [7.62, 7.162, 8.001], [9.89, 1.242, 5.46], [4.726, 0.668, 8.785], [8.131, 9.219, 12.424], [9.175, 2.24, 13.484], [8.622, 8.436, 7.998], [0.036, 8.932, 10.746], [4.983, 7.367, 10.568], [4.019, 1.848, 9.676], [3.278, 2.692, 12.84], [9.582, 4.357, 9.242], [0.354, 4.46, 7.01], [0.637, 7.476, 10.358], [4.675, 0.869, 5.526], [4.265, 4.461, 6.694], [1.043, 9.808, 11.734], [3.661, 10.243, 6.13], [2.864, 0.652, 14.61], [8.454, 5.859, 7.417], [2.302, 4.152, 17.316], [5.608, 1.663, 7.862], [6.745, 2.222, 12.509], [6.298, 7.531, 7.114], [7.41, 3.684, 17.363], [6.348, 1.764, 23.348], [9.646, 1.022, 16.165], [4.91, 1.762, 21.822], [2.923, 8.37, 17.22], [10.165, 5.258, 21.818], [6.022, 10.511, 21.535], [8.793, 5.256, 23.286], [3.496, 7.018, 21.343], [10.16, 1.762, 21.819], [7.679, 1.962, 19.286], [4.907, 8.764, 21.828], [3.494, 10.516, 21.34], [7.495, 10.511, 22.92], [8.754, 3.502, 21.335], [8.957, 7.456, 18.467], [7.498, 7.01, 22.92], [7.498, 3.507, 22.918], [0.162, 6.478, 19.02], [0.964, 9.725, 17.195], [3.536, 8.768, 23.3], [0.493, 6.303, 11.976], [4.875, 1.892, 19.647], [8.748, 7.012, 21.336], [1.216, 10.462, 19.061], [4.945, 10.474, 18.706], [1.096, 8.763, 23.347], [6.598, 7.031, 15.346], [2.245, 7.012, 22.925], [6.298, 3.428, 18.976], [6.031, 3.51, 21.527], [6.663, 10.644, 17.749], [6.934, 8.88, 11.404], [9.174, 2.637, 17.599], [0.781, 3.51, 21.527], [6.354, 5.258, 23.348], [8.241, 10.425, 19.2], [7.255, 6.297, 18.168], [7.862, 4.815, 14.297], [2.247, 3.51, 22.921], [10.163, 3.9, 18.639], [9.961, 9.059, 19.667], [0.774, 7.012, 21.534], [9.943, 0.979, 18.774], [0.772, 10.513, 21.534], [5.637, 7.177, 18.882], [2.243, 10.513, 22.924], [8.788, 8.762, 23.291], [2.063, 4.858, 19.851], [2.096, 6.771, 19.741], [3.538, 1.763, 23.296], [3.503, 3.509, 21.339], [3.021, 3.292, 19.229], [6.023, 7.013, 21.537], [1.101, 5.26, 23.347], [10.159, 8.763, 21.82], [4.914, 5.26, 21.824], [7.926, 8.814, 13.955], [1.913, 1.776, 19.506], [4.616, 3.447, 17.738], [8.744, 10.513, 21.333], [5.328, 5.159, 19.729], [2.087, 8.685, 19.239], [6.348, 8.761, 23.35], [9.99, 3.888, 16.137], [4.854, 8.842, 19.825], [1.096, 1.766, 23.349], [3.254, 10.448, 17.804], [0.423, 5.253, 17.304], [10.209, 6.439, 13.828], [3.542, 5.261, 23.292], [8.788, 1.757, 23.293], [3.588, 6.795, 18.41], [9.947, 4.103, 14.016], [0.984, 7.75, 14.694], [7.587, 5.418, 16.292], [5.097, 8.484, 17.309], [3.671, 9.586, 12.758], [6.806, 9.128, 15.933], [3.636, 3.015, 15.351], [9.341, 6.432, 16.754], [10.422, 0.968, 14.216], [4.734, 6.761, 14.427], [4.306, 5.494, 15.975], [6.483, 4.3, 12.662], [8.101, 6.788, 13.928], [7.363, 8.553, 19.295], [8.88, 9.182, 17.14], [1.577, 6.974, 16.506], [1.974, 7.637, 12.812]]}, "run_times": ["melt and quench of 2 cells with the learned potential PET-MAD, 64 runs (162 atoms): 2,270 to 4,951 s each on 4 vCPUs (AMD EPYC, Intel Xeon).", "r²SCAN relaxation, 128 runs (162 atoms): 87 to 965 s each on 16 vCPUs (AMD EPYC, Intel Xeon).", "HSE06 single point, 4 runs (162 atoms): 624 to 1,263 s each on 16 vCPUs (AMD EPYC, Intel Xeon)."]}